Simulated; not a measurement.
{"film": "amorphous In–Ga–Zn oxide (In:Ga:Zn = 4:2:3)", "defect": "one added H", "series": "Added H atoms in amorphous In–Ga–Zn oxide (In:Ga:Zn = 4:2:3), from site to site", "method": "Plane-wave PAW DFT in our DFT code, at the one k-point (¼, ¼, ¼) and at the film's own fixed lattice. r²SCAN found the structures, with the middle of a smooth cutoff at 330 eV in the searches and then at 540 eV. HSE06, DD-PBE0 and HISS are single points at those structures, at 510 eV. DD-PBE0 has 1/ε∞ = 0.267 of exact exchange, by the film's calculated ε∞, and HISS is a double range-separated hybrid. An even number of electrons was relaxed without spin, and then tested for a lower magnetic state in r²SCAN, but in the hybrids only at saddles with a narrow gap. \"HSE06, relaxed\" is no single point, but has each structure converged again in HSE06. At each charge DFT relaxed starting structures about the site, and for a full shell that stayed there a learned potential proposed more. The lowest form at the site was taken, which needn't be the lowest in the cell. Where hops were searched, it then settled, step by step, into any lower minimum that it reaches with its electrons kept, either over less than 0.2 eV or, if that minimum is no hop away, by a way no higher than its lowest hop. Values are for the settled form unless they say otherwise. H was searched throughout one sphere, of radius 3.5 Å about an O, so its forms lie at different places. At +1 it's a hydroxyl. At −1 it was searched as H⁻ on metal, and separately as a hydroxyl beside two electrons that metals trap within 4.2 Å of the H, and a level takes the lower of those in each method unless it says otherwise. That second search mostly began by drawing two metals together as the O between them made way. It had no learned potential, hops or settling, so how fast its form arises is unknown, and charge 0 wasn't started from it. A hop moves an O or H by over 1.5 Å to another site, or changes what an H is bonded to. It keeps any trapped electrons at every minimum and saddle on its way, and in r²SCAN has a barrier back of at least 0.15 eV. Its barrier is r²SCAN's highest saddle over the start, with no zero-point energy or correction for images. Where it has several, those within 0.1 eV of that one were tested too, and some lower ones, as where its prefactor is large. Its rate adds the waiting time over any of them that lengthens the wait by a quarter or more in some method. An untested one may still be the slowest. A rate is along that one way, and counts no time in any minimum but the start. A hop's end may fall further. A single hop may be undone, so these aren't the activation energies of diffusion. Climbing-image nudged elastic bands (NEBs) ran towards the likeliest neighbouring minima. A saddle was sought at each hump, and any that converged was relaxed down both sides, until saddles, or NEBs with no hump, joined the two ends, or a few rounds had run. The lowest hops found are given, with each sort of end in turn. Rates are from harmonic transition-state theory with quantum modes and no thermal expansion, times Skodje and Truhlar's tunnelling factor for a parabolic barrier. A prefactor is one saddle's rate divided by exp(−barrier/kT), so it includes the zero-point energy, which the barrier leaves out. Every method's rate has r²SCAN's prefactor, in which any other mode within 15 cm⁻¹ of zero counts as 15. The modes are the whole cell's, at the lower cutoff. Structures and charges are r²SCAN's. In, Ga and Zn count as bonded to O within 2.65, 2.35 and 2.5 Å, and to H within 2.45, 2.2 and 2.25. A bond to O is broken or made if it passes that by 0.15 Å on both sides. Coordinates are in Å from the O, the vacant site, the H or the middle of two H.", "film's_making": "The film is modelled by 6 cubic, periodic and stoichiometric cells of 168 atoms, with no surface and no hydrogen of their own. A learned potential cooled each from a melt, at 10 K/ps from 1,900 to 700 K, at no pressure. 2 more of this film's cells were dropped for beginning to crystallise. r²SCAN relaxed the cells to zero pressure, though a cube keeps a shear stress of about 1 GPa, and aged them: it put a vacancy (neutral, and +2) or a proton at each O, or a hydride beside each metal atom, relaxed, undid that and relaxed again, and kept any form that was over 0.04 eV lower with no O–O or metal–metal bond. A wider search can still find lower ones. A sputtered or ALD film isn't made so, and its structure may differ.", "known_errors": "At 34 sites r²SCAN's search was repeated with twice the effort and another seed. Of their 50 lowest barriers, 37 stayed within 0.05 eV. The rest moved by a median of 24%, and three several-fold, mostly as the defect began in another form. At the full cutoff and with opposite finite differences, 12 hops' r²SCAN prefactors moved by 0.08 of a decade (root mean square; 20%), but the harmonic approximation itself wasn't tested. Converged again in cells eight times as large, in r²SCAN at the lower cutoff, 61 barriers moved by 0.10 eV (root mean square; 12% of their mean), and most where the defect rearranges the film widely. Nine more had saddles whose filled level lay over r²SCAN's conduction edge or within 0.3 eV of it, and at least four of those ionised. Even with their electrons kept at the defect, the nine fell by 25% on average (17% in HSE06 at those structures), and two by over 75%. At the same structures, 31 r²SCAN barriers differed in VASP by 0.05 eV (root mean square; 6%). Against the RPA at the same structures, 36 barriers of defects with H were on average 12% lower in r²SCAN, and 7 to 8% in HSE06 and DD-PBE0, while HISS's scattered by 12%. For 24 of bare vacancies, the root mean square difference was 5% in HSE06 and DD-PBE0, 10% in r²SCAN and 14% in HISS. ", "lab_check": "We found no measurement of single hops in a film, or of H⁻'s, so only H⁺'s long-range diffusion was tested. For H⁺ in crystalline In₂O₃, HSE06's diffusivity at 450 °C was 6 times the measured one, within our bar of 30 times, but its activation energy was 44% (0.21 eV) too high, which misses our bar of 25%. In amorphous InGaZnO₄, HSE06's diffusivity (a geometric mean of eight cells) was off from four measured ones by a factor of 12 (from the logarithms' root mean square), within the bar of 30, being about 12 times too low at 100 °C and 19 times too high at 400. Its activation energy was 54% (0.44 eV) over the slope through those four, which misses the bar of 25%, and the other methods' were 46 to 68% over. The search was widened after the first comparison, in which HSE06 had a factor of 14 and 61%. The four are from one study, by way of a later paper's figure, of films rich in H whose ratio we took to be 1:1:1, and don't lie on one line: deuterium's slope up to 200 °C is 0.89 eV, and H's from 300 °C is 1.29. In crystalline ZnO, where we set no bar as measured slopes disagree, HSE06's diffusivity at 300 °C was about 85 times two measured ones, which traps may lower. Models of films' anneals and transistors' drift that were built on like calculations have missed their tests against measurements.", "cell": {"atoms": "In32 Ga16 Zn24 O96", "side_Å": 12.83, "film's_density_g/cm³": 6.04}, "site": "cell 1, site 167, an O that was chosen at random, apart from its cell's others", "charges": [{"charge": "+1", "start": {"hydrogen_is": "a hydroxyl", "hydrogen": [{"nearest_O_Å": 0.971, "next_O_Å": 2.55, "between_those_O_Å": 3.36, "nearest_O's_metals": "In at 2.22 Å (6 O), In at 2.29 Å (6 O), In at 2.36 Å (7 O)", "Bader_charge_e": 0.58}]}, "search": "17 relaxations at neighbouring places, 47 NEBs and 56 saddles", "hops": [{"hop": "the proton moves to another O", "saddles_on_the_way": 1, "H_moves_Å": [1.47], "film's_change": {"furthest_move": "Zn by 0.71 Å", "move_over_0.5_Å": "2 Zn", "bonds_broken": "3 Zn–O", "bonds_made": "1 Zn–O"}, "saddle": {"its_unstable_mode_moves_most": "H", "hydrogen": [{"nearest_O_Å": 1.197, "next_O_Å": 1.29, "between_those_O_Å": 2.45, "nearest_O's_metals": "Ga at 1.84 Å (4 O), Ga at 1.94 Å (4 O), In at 2.60 Å (7 O)", "Bader_charge_e": 0.61}], "atoms_within_3.5_Å_of_the_moving_H_xyz": "H 0.00 0.00 0.00; O 0.30 -0.78 0.85; O -0.75 0.76 -0.73; In -1.76 0.73 1.29; Ga 0.19 -2.43 0.02; O -0.11 1.86 1.82; O 2.42 0.76 0.63; Ga 1.93 -0.49 1.86; Ga 1.44 2.26 0.89; In -1.82 -0.59 -2.13; O -0.88 -2.39 -1.41; O -3.20 -0.50 -0.46; In -0.74 2.86 -1.42; O -2.20 -1.10 2.17; O 1.30 3.06 -0.74", "imaginary_wavenumber_cm⁻¹": 1043}, "end": {"hydrogen_is": "a hydroxyl", "hydrogen": [{"nearest_O_Å": 0.987, "next_O_Å": 1.94, "between_those_O_Å": 2.79, "nearest_O's_metals": "Ga at 1.87 Å (4 O), Ga at 1.97 Å (4 O)", "Bader_charge_e": 0.62}]}, "end_over_the_start_eV": {"r²SCAN": 0.67, "HSE06": 0.64, "DD-PBE0": 0.64, "HISS": 0.62, "HSE06, relaxed": 0.65}, "barrier_eV": {"r²SCAN": 0.85, "HSE06": 0.87, "DD-PBE0": 0.88, "HISS": 0.93, "HSE06, relaxed": 0.87}, "barrier's_range_across_methods": {"eV": 0.09, "percent_of_their_mean": 10}, "zero-point_change_eV": -0.11, "rates": {"100 °C": {"prefactor_THz": 430.0, "log10_of_the_rate_per_second": {"r²SCAN": 3.2, "HSE06": 2.9, "DD-PBE0": 2.7, "HISS": 2.0, "HSE06, relaxed": 2.9}, "range_in_decades": 1.2, "H's_rate_over_D's": 4.1}, "250 °C": {"prefactor_THz": 140.0, "log10_of_the_rate_per_second": {"r²SCAN": 6.0, "HSE06": 5.8, "DD-PBE0": 5.6, "HISS": 5.1, "HSE06, relaxed": 5.7}, "range_in_decades": 0.8, "H's_rate_over_D's": 2.9}, "400 °C": {"prefactor_THz": 73.0, "log10_of_the_rate_per_second": {"r²SCAN": 7.5, "HSE06": 7.4, "DD-PBE0": 7.3, "HISS": 6.9, "HSE06, relaxed": 7.3}, "range_in_decades": 0.7, "H's_rate_over_D's": 2.4}}}, {"hop": "the proton moves to another O", "saddles_on_the_way": 1, "H_moves_Å": [1.99], "film's_change": {"furthest_move": "In by 0.33 Å"}, "saddle": {"its_unstable_mode_moves_most": "O", "hydrogen": [{"nearest_O_Å": 1.08, "next_O_Å": 1.42, "between_those_O_Å": 2.49, "nearest_O's_metals": "In at 2.26 Å (5 O), In at 2.27 Å (6 O), In at 2.36 Å (6 O)", "Bader_charge_e": 0.61}], "moving_O's_metals": "In at 2.04 Å (5 O), In at 2.10 Å (6 O)", "atoms_within_3.5_Å_of_the_moving_O_xyz": "O 0.00 0.00 0.00; H 0.64 0.48 -1.18; In -0.24 2.00 0.32; In -1.10 -1.63 -0.73; O 1.12 1.02 -1.98; O 1.90 1.96 0.84; O -2.21 -1.42 1.15; O 0.16 -1.74 -2.41; O -2.41 1.86 0.09; In -1.04 -0.64 2.82; Ga -3.14 0.15 0.56; O -2.87 -0.59 -1.49; Ga 2.06 1.04 2.39; O 0.45 0.72 3.27; Zn 2.02 -1.79 -2.07; O -0.23 -3.41 0.17", "imaginary_wavenumber_cm⁻¹": 107}, "end": {"hydrogen_is": "a hydroxyl", "hydrogen": [{"nearest_O_Å": 0.98, "next_O_Å": 1.98, "between_those_O_Å": 2.85, "nearest_O's_metals": "In at 2.31 Å (6 O), In at 2.39 Å (5 O), In at 2.52 Å (6 O), In at 2.56 Å (6 O)", "Bader_charge_e": 0.59}]}, "end_over_the_start_eV": {"r²SCAN": 0.67, "HSE06": 0.67, "DD-PBE0": 0.67, "HISS": 0.72, "HSE06, relaxed": 0.66}, "barrier_eV": {"r²SCAN": 0.87, "HSE06": 0.86, "DD-PBE0": 0.87, "HISS": 0.92, "HSE06, relaxed": 0.85}, "barrier's_range_across_methods": {"eV": 0.07, "percent_of_their_mean": 7}, "zero-point_change_eV": -0.06, "rates": {"100 °C": {"prefactor_THz": 54.0, "log10_of_the_rate_per_second": {"r²SCAN": 2.0, "HSE06": 2.2, "DD-PBE0": 2.0, "HISS": 1.3, "HSE06, relaxed": 2.2}, "range_in_decades": 0.9, "H's_rate_over_D's": 1.8}, "250 °C": {"prefactor_THz": 31.0, "log10_of_the_rate_per_second": {"r²SCAN": 5.1, "HSE06": 5.2, "DD-PBE0": 5.1, "HISS": 4.6, "HSE06, relaxed": 5.3}, "range_in_decades": 0.6, "H's_rate_over_D's": 1.6}, "400 °C": {"prefactor_THz": 22.0, "log10_of_the_rate_per_second": {"r²SCAN": 6.8, "HSE06": 6.9, "DD-PBE0": 6.9, "HISS": 6.5, "HSE06, relaxed": 6.9}, "range_in_decades": 0.5, "H's_rate_over_D's": 1.5}}}, {"hop": "the proton moves to another O", "saddles_on_the_way": 1, "H_moves_Å": [2.06], "film's_change": {"furthest_move": "Zn by 0.68 Å", "move_over_0.5_Å": "2 Zn", "bonds_broken": "2 Zn–O", "bonds_made": "1 Zn–O"}, "saddle": {"its_unstable_mode_moves_most": "H", "hydrogen": [{"nearest_O_Å": 1.214, "next_O_Å": 1.38, "between_those_O_Å": 2.56, "nearest_O's_metals": "Ga at 1.89 Å (4 O), Ga at 1.94 Å (4 O), Zn at 2.22 Å (4 O)", "Bader_charge_e": 0.6}], "atoms_within_3.5_Å_of_the_moving_H_xyz": "H 0.00 0.00 0.00; O 1.03 0.06 0.64; O -1.27 0.22 -0.47; Ga 0.49 1.78 1.21; O -0.74 -1.65 1.69; Ga 0.97 -1.12 2.18; O 0.48 2.56 -0.43; O -1.04 1.36 2.14; In -2.43 -0.05 1.48; O 1.86 -0.39 -2.34; In -1.56 2.33 -1.14; Ga -0.70 -2.99 0.41; Zn 3.19 0.53 0.46; In -2.50 -1.11 -1.83; In 1.61 1.66 -2.41", "imaginary_wavenumber_cm⁻¹": 1291}, "end": {"hydrogen_is": "a hydroxyl", "hydrogen": [{"nearest_O_Å": 0.99, "next_O_Å": 1.93, "between_those_O_Å": 2.86, "nearest_O's_metals": "Ga at 1.92 Å (4 O), Ga at 1.97 Å (4 O), Zn at 2.13 Å (4 O)", "Bader_charge_e": 0.64}]}, "end_over_the_start_eV": {"r²SCAN": 0.27, "HSE06": 0.27, "DD-PBE0": 0.27, "HISS": 0.29, "HSE06, relaxed": 0.27}, "barrier_eV": {"r²SCAN": 1.07, "HSE06": 1.1, "DD-PBE0": 1.12, "HISS": 1.24, "HSE06, relaxed": 1.1}, "barrier's_range_across_methods": {"eV": 0.17, "percent_of_their_mean": 15}, "zero-point_change_eV": -0.13, "rates": {"100 °C": {"prefactor_THz": 980.0, "log10_of_the_rate_per_second": {"r²SCAN": 0.6, "HSE06": 0.1, "DD-PBE0": -0.1, "HISS": -1.7, "HSE06, relaxed": 0.1}, "range_in_decades": 2.3, "H's_rate_over_D's": 8.1}, "250 °C": {"prefactor_THz": 160.0, "log10_of_the_rate_per_second": {"r²SCAN": 3.9, "HSE06": 3.6, "DD-PBE0": 3.4, "HISS": 2.3, "HSE06, relaxed": 3.6}, "range_in_decades": 1.6, "H's_rate_over_D's": 3.7}, "400 °C": {"prefactor_THz": 69.0, "log10_of_the_rate_per_second": {"r²SCAN": 5.8, "HSE06": 5.6, "DD-PBE0": 5.5, "HISS": 4.6, "HSE06, relaxed": 5.6}, "range_in_decades": 1.3, "H's_rate_over_D's": 2.7}}}]}, {"charge": "−1", "start": {"hydrogen_is": "H on metal", "hydrogen": [{"nearest_O_Å": 2.241, "its_metals": "In at 1.82 Å (5 O), In at 2.03 Å (5 O), Ga at 2.15 Å (4 O)", "Bader_charge_e": -0.47}]}, "search": "22 relaxations at neighbouring places, 11 NEBs and 19 saddles", "ionising": "It can give electrons to the conduction band, as it becomes a hydroxyl. In r²SCAN the lowest such way found has its top 0.66 eV over the start. That is only an upper bound, and has no rate, since the band lies well over its true edge at this k-point. That way is lower than any hop that was found at this charge, so in r²SCAN it would probably ionise first.", "hops": [{"hop": "H moves among the metals", "saddles_on_the_way": 1, "H_moves_Å": [3.07], "film's_change": {"furthest_move": "O by 0.86 Å", "move_over_0.5_Å": "3 O and 1 Zn", "bonds_made": "1 In–O and 1 Zn–O"}, "saddle": {"its_unstable_mode_moves_most": "H", "hydrogen": [{"nearest_O_Å": 2.098, "its_metals": "In at 1.77 Å (5 O), In at 2.17 Å (6 O)", "Bader_charge_e": -0.4}], "atoms_within_3.5_Å_of_the_moving_H_xyz": "H 0.00 0.00 0.00; In 0.37 1.13 -1.31; O -0.33 -1.13 1.74; In 1.31 -1.71 0.20; O 0.86 -0.93 -1.92; O -1.06 1.95 0.62; In -1.45 0.65 2.10; In -1.89 -1.89 0.41; O 2.86 -0.33 0.66; O 1.85 2.31 -0.39; O -2.94 -0.03 0.52; Ga -0.68 -1.61 -2.73; O -2.18 -1.74 -1.65; O -0.21 -3.24 0.05; O -1.29 2.02 -2.30; Ga 2.81 1.50 1.03; In -2.99 1.19 -1.27", "imaginary_wavenumber_cm⁻¹": 307}, "end": {"hydrogen_is": "H on metal", "hydrogen": [{"nearest_O_Å": 2.192, "its_metals": "In at 1.86 Å (5 O), In at 2.02 Å (6 O), Ga at 2.15 Å (4 O)", "Bader_charge_e": -0.46}]}, "end_over_the_start_eV": {"r²SCAN": 0.6, "HSE06": 0.59, "DD-PBE0": 0.59, "HISS": 0.58, "HSE06, relaxed": 0.6}, "barrier_eV": {"r²SCAN": 1.06, "HSE06": 1.09, "DD-PBE0": 1.1, "HISS": 1.19, "HSE06, relaxed": 1.11}, "barrier's_range_across_methods": {"eV": 0.13, "percent_of_their_mean": 12}, "zero-point_change_eV": -0.03, "rates": {"100 °C": {"prefactor_THz": 31.0, "log10_of_the_rate_per_second": {"r²SCAN": -0.8, "HSE06": -1.3, "DD-PBE0": -1.4, "HISS": -2.6, "HSE06, relaxed": -1.5}, "range_in_decades": 1.8, "H's_rate_over_D's": 1.5}, "250 °C": {"prefactor_THz": 29.0, "log10_of_the_rate_per_second": {"r²SCAN": 3.3, "HSE06": 2.9, "DD-PBE0": 2.8, "HISS": 2.0, "HSE06, relaxed": 2.8}, "range_in_decades": 1.3, "H's_rate_over_D's": 1.4}, "400 °C": {"prefactor_THz": 28.0, "log10_of_the_rate_per_second": {"r²SCAN": 5.5, "HSE06": 5.3, "DD-PBE0": 5.2, "HISS": 4.5, "HSE06, relaxed": 5.2}, "range_in_decades": 1.0, "H's_rate_over_D's": 1.3}}}]}], "note_on_the_runs": "A run of rough relaxations has up to four, with the time of all and the steps of the longest.", "run_times": ["rough r²SCAN relaxations of a search, in our DFT code, 11 runs (169 atoms): 85 to 601 s each on 8 vCPUs (AMD EPYC).", "rough r²SCAN bands, with their saddles and descents, in our DFT code, 58 runs (169 atoms): 130 to 2,561 s each on 8 vCPUs (AMD EPYC).", "r²SCAN saddle search and single point, in our DFT code, 5 runs (169 atoms): 195 to 390 s each on 8 vCPUs (AMD EPYC).", "single points in HSE06, DD-PBE0, HISS, with the search for lower states, in our DFT code, 8 runs (169 atoms): 38 to 56 s each on one H200.", "HSE06 saddle search and single point, in our DFT code, 4 runs (169 atoms): 26 to 33 s each on one H200.", "r²SCAN relaxation and single point, in our DFT code, 4 runs (169 atoms): 161 to 263 s each on 8 vCPUs (AMD EPYC).", "HSE06 relaxation and single point, in our DFT code, 4 runs (169 atoms): 22 to 36 s each on one H200.", "the whole cell's rough r²SCAN force constants, by finite differences, in our DFT code, 6 runs (169 atoms): 165 to 217 s each on one H200."]}